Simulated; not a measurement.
{"material": "SrSn₀.₂₅Ge₀.₇₅O₃/La₀.₅Bi₀.₅GaO₃ on SrTiO₃(001)", "family": "junctions of perovskite oxides", "design": {"substrate": "SrTiO3", "face": "001", "first": "SrSn0.25Ge0.75O3", "second": "La0.5Bi0.5GaO3"}, "junction": "SrSn₀.₂₅Ge₀.₇₅O₃/La₀.₅Bi₀.₅GaO₃ on SrTiO₃(001)", "structure": "perovskite", "substrate": "SrTiO₃", "face": "(001)", "method": {"program": "dft", "version": "0.2.0 for most permittivities and relaxations of superlattices", "settings": "PAW at 520 eV. Each layer is relaxed in r²SCAN as a strained bulk crystal. Its band edges are those of a dielectric-dependent hybrid, which is PBE0 with its share of exact exchange set once to the inverse of the layer's electronic permittivity in r²SCAN. r²SCAN adds the shifts from a finer k-mesh and from spin–orbit coupling. The potentials at the atoms of an r²SCAN superlattice line up the two layers, whose middles are held while the interfaces relax, and the barriers are the mean of its two interfaces'."}, "check_against_measurements": {"summary": "The barrier for holes was compared with five measured junctions (Schafranek et al., 2011; Treske et al., 2015; Baniecki et al., 2017; Kim et al., 2019; Hoffmann et al., 2026), which are too few for a verdict. Two of the five are photoemission values that their authors think 0.3 and 0.4 eV too small, and two more junctions were left out since laboratories disagree. Its mean error was 0.58 eV in a value, more than the measured values' mean size of 0.34 eV, and 0.43 eV in a change between two junctions, which beats predicting no change (0.73 eV) only through one of the five. Two barriers calculated as 1.1 eV were measured as 0.16 and 0.30 eV, and one calculated as −0.54 eV as 0.15 eV. HSE06, which hadn't been chosen beforehand, did better on the same five, with 0.37 eV in a value and 0.16 eV in a change. The barrier for electrons did worse than predicting no change, with a mean error of 1.2 eV on six junctions, whose values were derived from valence offsets and gaps, or from tunnelling fits that their authors call underestimates (Kim et al., 2017 and 2019; Cho et al., 2021). Alloys and the gaps are unchecked.", "properties": {"barrier for holes": {"bar": "missed, with too few cases, an error in a change of 0.43 eV, against a bar of 0.35 and 0.73 for predicting no change, and an error in a value of 0.58 eV, against a bar of 0.17", "least_change_taken_as_resolved": "0.75 eV"}}, "failed": {"barrier for electrons": "an error in a change of 0.83 eV, against a bar of 0.13 and 0.27 for predicting no change"}}, "warnings": "An alloy is one small ordered cell, the interfaces are undoped, and the atoms don't vibrate. Whether a layer could be grown, or would relax its strain, separate or take another structure, is untested. Each bulk layer keeps a centre of inversion, so a ferroelectric is calculated unpolarised. The superlattice's free planes can polarise. In five junctions with a titanate, barring their moves in the plane changed the r²SCAN line-up by up to 0.05 eV. Relaxed in the DFT code's r²SCAN, eleven alloys' lattice constants lay from 0.1% below to 0.8% above the interpolated ones, so an alloy's strains can be out by that much. Two B cations in equal amounts are in rock-salt order, whose gap may be far from a random alloy's. The layers share an AO plane at one interface and a BO₂ plane at the other, and the barriers are the mean of the two. Those planes leave no charge even where the cations' valences differ, so any electron gas is left out.", "definitions": "The barrier for electrons is the second layer's conduction edge less the first's, and that for holes is the first's valence edge less the second's. Of the four methods, the last is the result, and the only one that the check against measurements speaks of. The substrate only sets the lattice in the plane. Strain is positive under tension, against a lattice that in an alloy is interpolated linearly between calculated ones.", "barriers_from_the_first_layer_into_the_second_eV": {"r²SCAN": {"electrons": 2.581, "holes": -0.168}, "HSE06": {"electrons": 2.666, "holes": -0.448}, "dielectric-dependent hybrid": {"electrons": 2.575, "holes": -0.686}, "that hybrid with spin–orbit coupling": {"electrons": 1.806, "holes": -0.681}}, "calculated_alignment": "staggered (type II)", "layers": [{"material": "SrSn₀.₂₅Ge₀.₇₅O₃", "is_an_ordered_model_of_an_alloy": true, "strains_along_the_cell_vectors_in_the_plane_percent": [1.1, 1.1], "principal_strains_in_the_plane_percent": [1.1, 1.1], "strain_along_the_growth_percent": -0.31, "mean_bonds_A": {"Sn–O": 2.04, "Ge–O": 1.922}, "mean_B_O_B_angles_degrees": {"in the plane": 170.2, "across the plane": 172.1}, "electronic_permittivity_r2scan": 4.26, "share_of_exact_exchange": 0.235, "orbitals_of_the_edges_r2scan": {"valence": {"O 2p": 1.0}, "conduction": {"O 2s": 0.205, "O 2p": 0.206, "Sn 5s": 0.161, "Ge 4s": 0.413, "Sr 5s": 0.012}}, "gap_eV": {"r²SCAN": 1.463, "HSE06": 2.42, "dielectric-dependent hybrid": 2.984, "that hybrid with spin–orbit coupling": 2.985}, "structure_before_relaxing_A": {"symbols": ["O", "O", "O", "O", "O", "O", "O", "O", "O", "O", "O", "O", "Sn", "Ge", "Ge", "Ge", "Sr", "Sr", "Sr", "Sr"], "cell": [[5.524, 0.0, 0.0], [0.0, 5.524, 0.0], [0.0, 0.0, 7.677527]], "positions": [[1.2429, 1.5191, -0.19192], [4.0049, 1.2429, 0.19192], [1.5191, 4.2811, -0.19192], [4.2811, 4.0049, 0.19192], [0.276226, 0.0, 1.919382], [2.485774, 2.762, 1.919382], [1.2429, 1.5191, 4.030683], [4.0049, 1.2429, 3.646843], [1.5191, 4.2811, 4.030683], [4.2811, 4.0049, 3.646843], [-0.276226, 0.0, 5.758145], [3.038226, 2.762, 5.758145], [0.0, 0.0, 0.0], [2.762, 2.762, 0.0], [0.0, 0.0, 3.838763], [2.762, 2.762, 3.838763], [2.762, 0.0, 1.919382], [0.0, 2.762, 1.919382], [2.762, 0.0, 5.758145], [0.0, 2.762, 5.758145]]}, "structure_after_relaxing_A": {"symbols": ["O", "O", "O", "O", "O", "O", "O", "O", "O", "O", "O", "O", "Sn", "Ge", "Ge", "Ge", "Sr", "Sr", "Sr", "Sr"], "cell": [[5.524, 0.0, 0.0], [0.0, 5.524, 0.0], [1.3e-05, -0.025557, 7.704096]], "positions": [[1.281229, 1.569809, 7.617199], [3.928354, 1.280003, 0.089416], [1.595659, 4.21844, 7.61468], [4.242784, 3.928633, 0.086898], [0.131032, -0.012184, 2.020195], [2.626388, 2.764888, 1.963366], [1.404716, 1.347132, 3.938027], [4.163678, 1.3925, 3.756938], [1.360334, 4.105943, 3.947158], [4.119297, 4.151311, 3.766069], [5.39298, -0.013373, 5.683902], [2.897625, 2.733555, 5.74073], [0.0, 0.0, 0.0], [2.762, 2.762, 0.0], [6e-06, -0.012779, 3.852048], [2.762006, 2.749221, 3.852048], [2.757474, -0.023082, 1.998763], [0.006422, 2.744522, 1.999041], [2.766538, -0.002476, 5.705334], [-0.006409, 2.75392, 5.705056]]}}, {"material": "La₀.₅Bi₀.₅GaO₃", "is_an_ordered_model_of_an_alloy": true, "strains_along_the_cell_vectors_in_the_plane_percent": [0.49, 0.49], "principal_strains_in_the_plane_percent": [0.49, 0.49], "strain_along_the_growth_percent": -0.27, "mean_bonds_A": {"Ga–O": 1.994}, "mean_B_O_B_angles_degrees": {"in the plane": 155.7, "across the plane": 154.7}, "electronic_permittivity_r2scan": 5.34, "share_of_exact_exchange": 0.187, "orbitals_of_the_edges_r2scan": {"valence": {"O 2p": 0.842, "La 4f": 0.006, "Bi 6s": 0.133}, "conduction": {"O 2s": 0.064, "O 2p": 0.126, "Ga 4p": 0.023, "La 5d": 0.084, "La 4f": 0.074, "Bi 6p": 0.623}}, "gap_eV": {"r²SCAN": 3.876, "HSE06": 4.637, "dielectric-dependent hybrid": 4.872, "that hybrid with spin–orbit coupling": 4.11}, "structure_before_relaxing_A": {"symbols": ["O", "O", "O", "O", "O", "O", "O", "O", "O", "O", "O", "O", "Ga", "Ga", "Ga", "Ga", "La", "Bi", "La", "Bi"], "cell": [[5.524, 0.0, 0.0], [0.0, 5.524, 0.0], [0.0, 0.0, 7.751179]], "positions": [[1.2429, 1.5191, -0.193778], [4.0049, 1.2429, 0.193778], [1.5191, 4.2811, -0.193778], [4.2811, 4.0049, 0.193778], [0.276202, 0.0, 1.937795], [2.485798, 2.762, 1.937795], [1.2429, 1.5191, 4.069367], [4.0049, 1.2429, 3.681812], [1.5191, 4.2811, 4.069367], [4.2811, 4.0049, 3.681812], [-0.276202, 0.0, 5.813384], [3.038202, 2.762, 5.813384], [0.0, 0.0, 0.0], [2.762, 2.762, 0.0], [0.0, 0.0, 3.87559], [2.762, 2.762, 3.87559], [2.762, 0.0, 1.937795], [0.0, 2.762, 1.937795], [2.762, 0.0, 5.813384], [0.0, 2.762, 5.813384]]}, "structure_after_relaxing_A": {"symbols": ["O", "O", "O", "O", "O", "O", "O", "O", "O", "O", "O", "O", "Ga", "Ga", "Ga", "Ga", "La", "Bi", "La", "Bi"], "cell": [[5.524, 0.0, 0.0], [0.0, 5.524, 0.0], [0.0, 0.0, 7.752802]], "positions": [[1.173041, 1.588427, 7.430064], [3.931192, 1.172558, 0.276139], [1.592808, 4.351442, 7.476663], [4.350959, 3.935573, 0.322739], [0.384519, 0.153914, 1.938201], [2.308434, 2.808097, 1.938201], [1.173041, 1.588427, 4.19914], [3.931192, 1.172558, 3.600262], [1.592808, 4.351442, 4.15254], [4.350959, 3.935573, 3.553663], [5.139481, -0.153914, 5.814602], [3.215566, 2.715903, 5.814602], [-0.0, -0.0, -0.0], [2.762, 2.762, -0.0], [-0.0, -0.0, 3.876401], [2.762, 2.762, 3.876401], [2.804099, -0.182263, 1.938201], [-0.015838, 2.518895, 1.938201], [2.719901, 0.182263, 5.814602], [0.015838, 3.005105, 5.814602]]}}], "superlattice": {"thicknesses_A": {"La₀.₅Bi₀.₅GaO₃": 21.3, "SrSn₀.₂₅Ge₀.₇₅O₃": 25.0}, "atoms_held": [1, 3, 6, 8, 11, 14, 17, 20, 23, 26, 29, 31, 34, 36, 39, 42, 45, 48, 51, 53, 56, 59, 63, 66, 70, 73, 76, 79, 82, 85, 89, 92, 95, 98, 102, 105, 108, 111, 115, 118], "structure_before_relaxing_A": {"symbols": ["O", "O", "O", "O", "O", "O", "O", "O", "O", "O", "O", "O", "O", "O", "O", "O", "O", "O", "O", "O", "O", "O", "O", "O", "O", "O", "O", "O", "O", "O", "O", "O", "O", "Ga", "Ga", "Ga", "Ga", "Ga", "Ga", "Ga", "Ga", "Ga", "Ga", "Ga", "La", "La", "La", "Bi", "Bi", "Bi", "La", "La", "Bi", "Bi", "Bi", "O", "O", "O", "O", "O", "O", "O", "O", "O", "O", "O", "O", "O", "O", "O", "O", "O", "O", "O", "O", "O", "O", "O", "O", "O", "O", "O", "O", "O", "O", "O", "O", "O", "O", "O", "O", "O", "O", "O", "Sn", "Sn", "Sn", "Ge", "Ge", "Ge", "Ge", "Ge", "Ge", "Ge", "Ge", "Ge", "Ge", "Sr", "Sr", "Sr", "Sr", "Sr", "Sr", "Sr", "Sr", "Sr", "Sr", "Sr", "Sr", "Sr"], "cell": [[5.524, 0.0, 0.0], [0.0, 5.524, 0.0], [4.2e-05, -0.08306, 46.358518]], "positions": [[1.173083, 1.505367, 46.035779], [1.173041, 1.588427, 7.430064], [1.173041, 1.588427, 15.182866], [3.931192, 1.172558, 8.028941], [3.931192, 1.172558, 15.781743], [1.59285, 4.268382, 46.082378], [1.592808, 4.351442, 7.476663], [1.592808, 4.351442, 15.229465], [4.350959, 3.935573, 8.075541], [4.350959, 3.935573, 15.828343], [0.384519, 0.153914, 1.938201], [0.384519, 0.153914, 9.691003], [0.384519, 0.153914, 17.443805], [2.308434, 2.808097, 1.938201], [2.308434, 2.808097, 9.691003], [2.308434, 2.808097, 17.443805], [1.173041, 1.588427, 4.19914], [1.173041, 1.588427, 11.951942], [1.173041, 1.588427, 19.704744], [3.931192, 1.172558, 3.600262], [3.931192, 1.172558, 11.353064], [3.931192, 1.172558, 19.105866], [1.592808, 4.351442, 4.15254], [1.592808, 4.351442, 11.905342], [1.592808, 4.351442, 19.658144], [4.350959, 3.935573, 3.553663], [4.350959, 3.935573, 11.306465], [4.350959, 3.935573, 19.059267], [5.139481, 5.370086, 5.814602], [5.139481, 5.370086, 13.567404], [3.215566, 2.715903, 5.814602], [3.215566, 2.715903, 13.567404], [3.215566, 2.715903, 21.320206], [0.0, 0.0, -0.0], [5.524, 0.0, 7.752802], [5.524, 0.0, 15.505604], [2.762, 2.762, 7.752802], [2.762, 2.762, 15.505604], [5.524, 0.0, 3.876401], [5.524, 0.0, 11.629203], [5.524, 0.0, 19.382005], [2.762, 2.762, 3.876401], [2.762, 2.762, 11.629203], [2.762, 2.762, 19.382005], [2.804099, 5.341737, 1.938201], [2.804099, 5.341737, 9.691003], [2.804099, 5.341737, 17.443805], [5.508162, 2.518895, 1.938201], [5.508162, 2.518895, 9.691003], [5.508162, 2.518895, 17.443805], [2.719901, 0.182263, 5.814602], [2.719901, 0.182263, 13.567404], [0.015838, 3.005105, 5.814602], [0.015838, 3.005105, 13.567404], [0.015838, 3.005105, 21.320206], [1.281219, 1.588977, 23.159332], [1.281232, 1.56342, 30.863428], [1.281245, 1.537863, 38.567524], [3.928357, 1.273614, 23.335645], [3.92837, 1.248057, 31.039741], [3.928383, 1.2225, 38.743837], [3.928354, 1.280003, 0.089416], [1.595649, 4.237608, 23.156813], [1.595662, 4.212051, 30.860909], [1.595675, 4.186494, 38.565005], [4.242787, 3.922244, 23.333127], [4.2428, 3.896687, 31.037223], [4.242813, 3.87113, 38.741319], [4.242784, 3.928633, 0.086898], [0.131035, -0.018573, 25.266424], [0.131048, -0.04413, 32.97052], [0.131061, -0.069687, 40.674616], [2.626391, 2.758499, 25.209595], [2.626404, 2.732942, 32.913691], [2.626417, 2.707385, 40.617787], [1.404719, 1.340743, 27.184256], [1.404732, 1.315186, 34.888352], [1.404745, 1.289629, 42.592448], [4.163681, 1.386111, 27.003167], [4.163694, 1.360554, 34.707263], [4.163707, 1.334997, 42.411359], [1.360337, 4.099554, 27.193387], [1.36035, 4.073997, 34.897483], [1.360363, 4.04844, 42.601579], [4.1193, 4.144922, 27.012298], [4.119313, 4.119365, 34.716394], [4.119326, 4.093808, 42.42049], [5.39297, 0.005795, 21.226035], [5.392983, -0.019762, 28.930131], [5.392996, -0.045319, 36.634227], [5.393009, -0.070876, 44.338323], [2.897628, 2.727166, 28.986959], [2.897641, 2.701609, 36.691055], [2.897654, 2.676052, 44.395151], [5.524003, -0.006389, 23.246229], [5.524016, -0.031946, 30.950325], [5.524029, -0.057503, 38.654421], [2.762003, 2.755611, 23.246229], [2.762016, 2.730054, 30.950325], [2.762029, 2.704497, 38.654421], [2.762, 2.762, -0.0], [5.524009, -0.019168, 27.098277], [5.524022, -0.044725, 34.802373], [5.524035, -0.070282, 42.506469], [2.762009, 2.742832, 27.098277], [2.762022, 2.717275, 34.802373], [2.762035, 2.691718, 42.506469], [2.757477, -0.029471, 25.244992], [2.75749, -0.055028, 32.949088], [2.757503, 5.443415, 40.653184], [0.006425, 2.738133, 25.24527], [0.006438, 2.712576, 32.949366], [0.006451, 2.687019, 40.653462], [2.766528, 0.016692, 21.247467], [2.766541, -0.008865, 28.951563], [2.766554, -0.034422, 36.655659], [2.766567, -0.059979, 44.359755], [5.517594, 2.747531, 28.951285], [5.517607, 2.721974, 36.655381], [5.51762, 2.696417, 44.359477]]}, "structure_after_relaxing_A": {"symbols": ["O", "O", "O", "O", "O", "O", "O", "O", "O", "O", "O", "O", "O", "O", "O", "O", "O", "O", "O", "O", "O", "O", "O", "O", "O", "O", "O", "O", "O", "O", "O", "O", "O", "Ga", "Ga", "Ga", "Ga", "Ga", "Ga", "Ga", "Ga", "Ga", "Ga", "Ga", "La", "La", "La", "Bi", "Bi", "Bi", "La", "La", "Bi", "Bi", "Bi", "O", "O", "O", "O", "O", "O", "O", "O", "O", "O", "O", "O", "O", "O", "O", "O", "O", "O", "O", "O", "O", "O", "O", "O", "O", "O", "O", "O", "O", "O", "O", "O", "O", "O", "O", "O", "O", "O", "O", "Sn", "Sn", "Sn", "Ge", "Ge", "Ge", "Ge", "Ge", "Ge", "Ge", "Ge", "Ge", "Ge", "Sr", "Sr", "Sr", "Sr", "Sr", "Sr", "Sr", "Sr", "Sr", "Sr", "Sr", "Sr", "Sr"], "cell": [[5.524, 0.0, 0.0], [0.0, 5.524, 0.0], [4.2e-05, -0.08306, 46.358518]], "positions": [[1.309264, 1.446036, 46.255218], [1.173041, 1.588427, 7.430064], [1.140559, 1.61155, 15.210617], [3.931192, 1.172558, 8.028941], [3.900598, 1.149164, 15.752878], [1.538401, 4.142691, 46.20599], [1.592808, 4.351442, 7.476663], [1.588379, 4.35781, 15.233117], [4.350959, 3.935573, 8.075541], [4.340145, 3.942615, 15.811345], [0.279996, 0.161491, 1.898874], [0.384519, 0.153914, 9.691003], [0.351413, 0.164897, 17.41489], [2.406999, 2.7934, 1.888487], [2.308434, 2.808097, 9.691003], [2.344015, 2.789701, 17.421164], [1.148603, 1.619517, 4.087687], [1.173041, 1.588427, 11.951942], [1.107776, 1.628955, 19.572249], [3.905629, 1.15404, 3.60668], [3.931192, 1.172558, 11.353064], [3.914577, 1.16049, 19.130743], [1.619647, 4.386827, 4.071799], [1.592808, 4.351442, 11.905342], [1.560628, 4.325536, 19.561542], [4.37313, 3.918911, 3.592942], [4.350959, 3.935573, 11.306465], [4.377656, 3.88434, 19.17914], [5.156058, 5.366022, 5.804692], [5.139481, 5.370086, 13.567404], [3.202672, 2.717225, 5.804211], [3.215566, 2.715903, 13.567404], [3.131428, 2.761608, 21.35972], [0.030918, -0.065191, -0.057093], [5.524, 0.0, 7.752802], [5.502436, -0.011705, 15.486895], [2.762, 2.762, 7.752802], [2.784652, 2.765407, 15.496415], [5.498861, -0.012444, 3.854839], [5.524, 0.0, 11.629203], [5.538214, 0.018343, 19.349568], [2.790273, 2.781546, 3.850664], [2.762, 2.762, 11.629203], [2.720573, 2.736342, 19.389339], [2.789191, 5.395829, 1.878611], [2.804099, 5.341737, 9.691003], [2.806103, 5.333484, 17.457698], [5.591404, 2.45494, 1.880841], [5.508162, 2.518895, 9.691003], [5.591818, 2.479056, 17.40993], [2.701442, 0.186725, 5.795522], [2.719901, 0.182263, 13.567404], [-0.023026, 3.020304, 5.776333], [0.015838, 3.005105, 13.567404], [-0.103336, 3.036006, 21.107215], [1.318042, 1.585259, 23.063696], [1.281232, 1.56342, 30.863428], [1.273604, 1.541934, 38.576105], [3.944046, 1.287265, 23.461321], [3.92837, 1.248057, 31.039741], [3.921499, 1.214401, 38.763772], [4.010885, 1.351313, 0.218231], [1.602982, 4.238383, 23.131003], [1.595662, 4.212051, 30.860909], [1.601746, 4.191254, 38.571039], [4.247932, 3.949991, 23.466803], [4.2428, 3.896687, 31.037223], [4.247342, 3.86236, 38.760403], [4.176847, 4.035392, 0.216685], [0.20673, 0.005952, 25.289367], [0.131048, -0.04413, 32.97052], [0.14827, -0.079525, 40.711214], [2.561956, 2.751822, 25.230575], [2.626404, 2.732942, 32.913691], [2.606077, 2.707484, 40.635815], [1.405519, 1.34867, 27.239078], [1.404732, 1.315186, 34.888352], [1.401186, 1.298683, 42.649437], [4.160461, 1.380336, 26.99956], [4.163694, 1.360554, 34.707263], [4.151927, 1.326124, 42.414642], [1.373241, 4.107513, 27.232766], [1.36035, 4.073997, 34.897483], [1.374951, 4.045349, 42.666781], [4.136777, 4.135408, 26.99644], [4.119313, 4.119365, 34.716394], [4.121238, 4.07812, 42.433872], [5.251487, -0.171271, 21.28001], [5.373356, -0.023944, 28.937062], [5.392996, -0.045319, 36.634227], [5.338736, -0.067675, 44.395204], [2.919867, 2.733752, 28.996516], [2.897641, 2.701609, 36.691055], [2.967592, 2.656121, 44.430473], [5.526755, 0.027688, 23.278502], [5.524016, -0.031946, 30.950325], [5.524208, -0.06045, 38.672068], [2.791103, 2.773431, 23.286101], [2.762016, 2.730054, 30.950325], [2.759369, 2.702496, 38.664008], [2.742154, 2.762848, -0.043704], [5.538455, -0.016185, 27.112523], [5.524022, -0.044725, 34.802373], [5.51651, -0.076333, 42.563072], [2.758747, 2.739298, 27.114439], [2.762022, 2.717275, 34.802373], [2.768607, 2.687419, 42.520483], [2.771939, -0.042373, 25.278492], [2.75749, -0.055028, 32.949088], [2.75631, 5.436366, 40.676095], [0.010889, 2.736368, 25.263371], [0.006438, 2.712576, 32.949366], [0.00638, 2.680446, 40.679808], [2.721426, 0.135185, 21.315725], [2.773978, -0.009036, 28.965332], [2.766554, -0.034422, 36.655659], [2.768421, -0.058669, 44.387285], [5.515951, 2.751483, 28.961321], [5.517607, 2.721974, 36.655381], [5.527857, 2.685013, 44.411852]]}}, "run_times": ["r²SCAN relaxation of a strained layer in the DFT code, 4 runs (20 atoms): 35 to 69 s each on 16 vCPUs (AMD EPYC).", "r²SCAN bands and permittivity of a strained layer in the DFT code, 2 runs (20 atoms): 105 to 188 s each on 16 vCPUs (AMD EPYC, Intel Xeon).", "r²SCAN, HSE06, dielectric-dependent hybrid and spin–orbit levels of a strained layer in the DFT code, 2 runs (20 atoms): 174 to 246 s each on 16 vCPUs (AMD EPYC, Intel Xeon).", "r²SCAN relaxation of the superlattice (120 atoms): 328 s on 16 vCPUs (AMD EPYC)."]}